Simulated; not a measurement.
{"material": "amorphous SiO₂/largely crystalline HfO₂ with an oxide layer of Ho, at 10.9×10¹⁴ cations/cm²", "family": "thinner and thicker dipole layers between amorphous silica and largely crystalline hafnia", "design": {"dopant": "Ho", "codopant": null, "share": 50, "cations": 12}, "added_cations_1e14_per_cm2": {"Ho": 10.88}, "method": "Learned potentials made this structure. NEP89 quenched the two films, and PET-MAD relaxed them, and then, with every mass set to 25 u, melted the middle of the stack at 5000 K, held it at 3200 K for 4.5 ps, cooled it to 1400 K in 9 ps and then to 100 K, and relaxed it. r²SCAN in our DFT code at 500 eV (PAW, Γ point, dipole correction) then relaxed it for up to 12 steps, towards 0.12 eV/Å. Atoms tagged 0 stayed where the potentials put them, and those tagged 2 moved as one body. The undoped stacks' and crystalline oxides' values were calculated beforehand in our DFT code, with the same PAW files. A threshold shift is the vacuum step of a blank, which is the same stack with a layer of HfO₂, less this stack's. The learned potential is poor for open 4f shells, so it melted Y in place of Ho, and only the DFT relaxation tells the two apart. There Ho is trivalent, with its 4f electrons held in the core, so their levels are left out of the gap. The blank's layer has as many cations as this one. What HSE06 adds to the blank is taken from a blank with eight. No cell was tested for whether bonds still join the silica to the hafnia.", "check_against_measurements": "At this dose the method failed its check. With La, Al and Y, mean shifts from the blank were 0.37 V off, where predicting no shift gives 0.29, though the three came out in the measured order. From the stack with no layer, which wasn't the check's zero, they were 0.20 V off. The measured values were interpolated or scaled from other doses, and the other elements and quantities are unchecked at this one. No measured shift was compared for Ho.", "limits": "There is no silicon channel, gate metal or fixed charge, and the layer was put at the interface by hand. The potentials have no explicit long-range electrostatics. PET-MAD's energies favour large dipoles more than r²SCAN's do, so it probably exaggerates differences between layers. The slab's free faces can set its gap. The melt's height is fixed by an assumed volume for each oxide, which the added thickness mostly repeats.", "note": "This is one small glass. Its step scatters from glass to glass by 0.6 to 1.2 V, depending on the layer, so only the mean of many is a prediction. A state's shares are as our DFT code divides it among the atoms, and another division would give other shares.", "caution": "Some of these results are doubtful; see the notes after them.", "zero_of_the_shifts": "The blank only adds HfO₂ to HfO₂, which should shift nothing, yet its vacuum step lies 0.41 ± 0.05 V from that of the stack with no layer, for an unknown cause. So the zero of these shifts is unsure by about that much, and those from the blank were mostly more negative than the measured ones.", "threshold_shift_of_all_cells_V": {"mean": -0.715, "standard_error": 0.075, "cells": 128, "mean_from_the_stack_with_no_layer": -0.305}, "r2SCAN": {"vacuum_step_hafnia_less_silica_eV": -0.92, "slab_gap_eV": 4.079, "highest_filled_state_shares": {"O": 0.94, "Si": 0.0, "Hf": 0.01, "Ho": 0.04}, "lowest_empty_state_shares": {"O": 0.55, "Si": 0.03, "Hf": 0.2, "Ho": 0.22}, "threshold_shift_V": -0.337, "largest_force_left_eV_per_angstrom": 0.084, "dopants": {"Ho": {"effective_coordination_number": 5.34, "oxygen_bond_angstrom": 2.256, "share_of_its_oxygens_on_Si": 0.39, "share_of_its_oxygens_on_Hf": 0.53}}, "Si_O_Si_bridges": 41, "oxygens_on_one_Si": 14, "O_O_bonds": 0}, "HSE06_on_that_structure": {"vacuum_step_hafnia_less_silica_eV": -1.014, "slab_gap_eV": 5.11}, "structure_from_the_learned_potentials": {"cell_angstrom": [10.5, 10.5, 30.0], "elements": "O Si Si O O Si Si O O Si O O Si O O O O O Si O O O O O O O O O Si O O Si O O O Si Si O O O Si O O O Si O O Si O O Si Si Si O Si O O O O Si O O Si Si Si O Si Si O O O O Hf Hf O Hf Hf O O O Hf Hf O O O O O O O O O O Hf O O O Hf Hf Hf O O O O O O Hf O Hf O O O O O O O O O Hf Hf Hf O O O Hf O O O Hf O O Hf Hf Hf O O Hf O O Hf O O Hf O Hf O O Ho O O Ho Ho Ho O O Ho O O O Ho Ho Ho O O O Ho Ho Ho O O O O Ho O O", "tags": "100010111110100100110000101010101110111100001000010111000110101000100110121112112212122212122221121221112221121211222221211111121211212222111122111111111111111111111111111111", "positions_angstrom": [[10.255, 0.218, 9.659], [2.773, 7.508, 5.949], [5.548, 6.995, 6.753], [3.584, 1.217, 7.694], [3.541, 0.81, 12.908], [3.217, 6.475, 8.46], [9.425, 5.448, 10.337], [2.675, 10.089, 21.24], [2.82, 1.0, 10.249], [4.233, 0.09, 17.17], [7.61, 2.561, 9.17], [2.497, 7.604, 7.549], [2.751, 0.178, 11.644], [8.548, 8.969, 5.791], [0.393, 4.509, 6.528], [9.593, 9.164, 11.658], [6.854, 7.806, 7.265], [10.115, 5.268, 8.891], [4.065, 1.085, 9.213], [3.326, 9.184, 11.43], [9.142, 8.653, 8.362], [6.147, 5.694, 5.992], [2.276, 0.732, 5.562], [8.913, 0.657, 7.329], [10.324, 6.427, 11.281], [10.33, 0.14, 5.184], [1.171, 0.161, 11.966], [8.212, 4.478, 7.235], [10.22, 0.2, 11.272], [4.796, 1.503, 5.412], [9.448, 4.034, 11.148], [2.027, 4.667, 6.482], [3.268, 6.88, 10.053], [9.406, 1.438, 11.869], [4.991, 2.268, 9.733], [0.05, 9.358, 8.782], [6.118, 3.343, 9.322], [6.466, 10.246, 11.922], [5.686, 8.182, 10.552], [1.238, 7.977, 12.6], [6.69, 4.342, 6.692], [7.545, 0.778, 5.068], [4.416, 7.71, 5.797], [2.776, 3.269, 6.072], [6.196, 9.83, 10.373], [5.593, 3.934, 7.835], [2.401, 5.958, 5.514], [9.656, 5.201, 7.344], [9.346, 6.672, 6.733], [4.133, 8.948, 16.923], [8.824, 0.057, 5.796], [4.096, 7.83, 11.104], [0.268, 7.95, 11.325], [0.827, 8.409, 9.864], [1.202, 10.078, 5.889], [2.55, 5.073, 7.97], [4.798, 6.534, 8.114], [8.061, 6.222, 10.145], [6.094, 4.36, 10.527], [6.364, 1.635, 5.825], [4.901, 10.231, 9.478], [6.475, 1.238, 7.407], [9.807, 2.994, 12.342], [3.366, 1.736, 6.179], [7.773, 1.135, 8.391], [0.888, 9.844, 7.48], [0.764, 7.714, 14.15], [8.456, 7.984, 7.057], [6.737, 3.186, 5.58], [4.452, 7.03, 12.473], [7.441, 10.413, 9.477], [1.851, 8.677, 5.296], [9.893, 0.521, 19.111], [4.458, 2.226, 24.506], [2.281, 7.324, 20.763], [5.14, 7.428, 17.971], [1.002, 8.807, 20.728], [2.707, 1.077, 24.93], [7.848, 0.4, 14.666], [0.287, 2.073, 19.827], [2.704, 10.143, 23.403], [6.21, 10.141, 23.401], [9.783, 10.025, 21.255], [4.457, 3.478, 22.924], [0.996, 0.865, 15.006], [6.21, 8.769, 24.871], [9.708, 8.768, 24.882], [7.968, 8.73, 22.92], [0.649, 7.518, 17.425], [2.705, 6.33, 24.931], [2.776, 0.742, 17.308], [4.458, 0.754, 23.115], [9.705, 4.888, 23.407], [7.957, 6.006, 23.111], [6.208, 1.076, 24.929], [7.869, 0.161, 19.465], [7.844, 5.36, 20.588], [4.457, 7.476, 24.503], [1.596, 2.575, 17.871], [0.949, 8.73, 22.92], [7.96, 3.48, 22.922], [6.999, 7.236, 20.688], [5.981, 4.82, 21.257], [6.202, 9.919, 21.34], [0.956, 0.757, 23.114], [2.704, 4.889, 23.409], [4.456, 6.003, 23.116], [4.514, 10.408, 20.491], [0.084, 1.305, 17.366], [6.209, 3.518, 24.877], [8.207, 5.837, 18.707], [7.959, 0.757, 23.111], [9.928, 3.737, 16.048], [0.573, 4.323, 18.367], [0.956, 3.479, 22.927], [2.703, 8.769, 24.871], [6.207, 6.328, 24.93], [7.959, 2.224, 24.505], [6.207, 4.89, 23.406], [6.75, 1.93, 19.015], [4.458, 8.728, 22.92], [7.911, 3.465, 19.475], [3.027, 4.913, 21.251], [7.956, 8.957, 20.824], [5.351, 3.312, 18.346], [4.644, 6.316, 16.29], [9.669, 5.037, 21.292], [7.959, 7.476, 24.502], [9.577, 7.969, 19.861], [9.703, 3.516, 24.881], [9.188, 7.567, 17.884], [4.133, 6.812, 20.964], [0.954, 7.477, 24.504], [5.26, 1.876, 20.543], [9.704, 6.324, 24.932], [9.707, 10.138, 23.405], [9.707, 1.073, 24.932], [0.955, 6.005, 23.116], [4.465, 3.731, 20.212], [5.987, 9.077, 14.568], [4.551, 5.871, 19.23], [8.519, 4.199, 17.473], [2.707, 3.519, 24.882], [0.956, 2.223, 24.509], [2.083, 8.185, 15.02], [9.217, 6.046, 16.528], [9.528, 1.742, 15.288], [2.771, 2.951, 19.458], [7.634, 6.734, 13.28], [6.478, 6.159, 11.484], [8.761, 5.295, 14.505], [2.376, 2.308, 14.223], [5.192, 0.273, 18.506], [0.986, 9.816, 19.022], [0.958, 5.529, 16.53], [2.462, 3.617, 16.326], [6.967, 8.09, 17.622], [4.633, 2.839, 14.456], [7.96, 8.952, 13.448], [7.175, 10.126, 16.63], [4.962, 4.005, 16.248], [8.781, 3.267, 13.582], [0.812, 3.037, 12.911], [5.183, 0.714, 16.032], [1.032, 9.676, 16.598], [4.286, 7.799, 14.671], [5.644, 0.934, 13.837], [9.267, 9.557, 17.284], [9.951, 8.594, 14.54], [7.147, 4.424, 16.083], [7.816, 1.869, 17.275], [0.957, 3.977, 20.607], [4.545, 8.449, 19.717], [0.457, 6.127, 14.409]]}, "structure_after_r2SCAN": {"cell_angstrom": [10.5, 10.5, 30.0], "elements": "O Si Si O O Si Si O O Si O O Si O O O O O Si O O O O O O O O O Si O O Si O O O Si Si O O O Si O O O Si O O Si O O Si Si Si O Si O O O O Si O O Si Si Si O Si Si O O O O Hf Hf O Hf Hf O O O Hf Hf O O O O O O O O O O Hf O O O Hf Hf Hf O O O O O O Hf O Hf O O O O O O O O O Hf Hf Hf O O O Hf O O O Hf O O Hf Hf Hf O O Hf O O Hf O O Hf O Hf O O Ho O O Ho Ho Ho O O Ho O O O Ho Ho Ho O O O Ho Ho Ho O O O O Ho O O", "tags": "100010111110100100110000101010101110111100001000010111000110101000100110121112112212122212122221121221112221121211222221211111121211212222111122111111111111111111111111111111", "positions_angstrom": [[10.233, 0.237, 9.615], [2.773, 7.508, 5.949], [5.548, 6.995, 6.753], [3.584, 1.217, 7.694], [3.388, 0.87, 12.874], [3.217, 6.475, 8.46], [9.257, 5.484, 10.236], [2.141, 10.168, 20.919], [2.766, 1.015, 10.216], [3.843, 0.145, 16.843], [7.607, 2.558, 9.163], [2.497, 7.604, 7.549], [2.645, 0.202, 11.609], [8.548, 8.969, 5.791], [0.393, 4.509, 6.528], [9.473, 9.203, 11.573], [6.854, 7.806, 7.265], [10.115, 5.268, 8.891], [4.03, 1.08, 9.208], [3.244, 9.213, 11.422], [9.142, 8.653, 8.362], [6.147, 5.694, 5.992], [2.276, 0.732, 5.562], [8.913, 0.657, 7.329], [10.061, 6.493, 11.223], [10.33, 0.14, 5.184], [1.067, 0.188, 11.919], [8.212, 4.478, 7.235], [10.119, 0.222, 11.224], [4.796, 1.503, 5.412], [9.223, 4.082, 11.047], [2.027, 4.667, 6.482], [3.241, 6.882, 10.044], [9.275, 1.465, 11.757], [4.986, 2.234, 9.729], [0.05, 9.358, 8.782], [6.108, 3.321, 9.324], [6.304, 10.29, 11.892], [5.613, 8.208, 10.524], [1.103, 7.965, 12.52], [6.69, 4.342, 6.692], [7.545, 0.778, 5.068], [4.416, 7.71, 5.797], [2.776, 3.269, 6.072], [6.121, 9.848, 10.34], [5.593, 3.934, 7.835], [2.401, 5.958, 5.514], [9.656, 5.201, 7.344], [9.346, 6.672, 6.733], [3.886, 9.0, 16.671], [8.824, 0.057, 5.796], [4.025, 7.867, 11.093], [0.111, 7.972, 11.269], [0.799, 8.399, 9.856], [1.202, 10.078, 5.889], [2.55, 5.073, 7.97], [4.798, 6.534, 8.114], [7.891, 6.206, 9.899], [6.075, 4.279, 10.579], [6.364, 1.635, 5.825], [4.837, 10.208, 9.42], [6.475, 1.238, 7.407], [9.608, 3.036, 12.217], [3.366, 1.736, 6.179], [7.773, 1.135, 8.391], [0.888, 9.844, 7.48], [0.551, 7.728, 14.045], [8.456, 7.984, 7.057], [6.737, 3.186, 5.58], [4.383, 7.067, 12.449], [7.397, 10.42, 9.477], [1.851, 8.677, 5.296], [9.375, 0.598, 18.775], [3.907, 2.289, 24.167], [1.738, 7.391, 20.464], [4.798, 7.497, 17.83], [0.451, 8.868, 20.404], [2.156, 1.141, 24.591], [7.484, 0.509, 14.488], [-0.284, 2.168, 19.498], [2.154, 10.207, 23.064], [5.659, 10.205, 23.062], [9.224, 10.103, 20.907], [3.907, 3.542, 22.585], [0.626, 0.941, 14.739], [5.659, 8.832, 24.532], [9.157, 8.831, 24.543], [7.418, 8.794, 22.58], [0.242, 7.569, 17.24], [2.154, 6.393, 24.592], [2.365, 0.745, 16.952], [3.907, 0.818, 22.776], [9.154, 4.951, 23.068], [7.406, 6.07, 22.772], [5.658, 1.14, 24.59], [7.344, 0.188, 19.098], [7.334, 5.408, 20.292], [3.906, 7.54, 24.164], [1.186, 2.611, 17.606], [0.398, 8.794, 22.58], [7.409, 3.544, 22.583], [6.432, 7.298, 20.294], [5.455, 4.892, 20.951], [5.66, 9.995, 21.004], [0.406, 0.821, 22.775], [2.153, 4.953, 23.07], [3.905, 6.067, 22.777], [3.969, 10.52, 20.175], [-0.289, 1.314, 17.071], [5.658, 3.582, 24.538], [7.751, 5.863, 18.42], [7.409, 0.821, 22.772], [9.595, 3.772, 15.885], [0.264, 4.397, 18.142], [0.405, 3.542, 22.588], [2.152, 8.833, 24.532], [5.656, 6.392, 24.59], [7.409, 2.288, 24.165], [5.656, 4.954, 23.067], [6.274, 2.012, 18.76], [3.908, 8.792, 22.58], [7.407, 3.544, 19.256], [2.485, 4.963, 20.92], [7.394, 9.024, 20.468], [4.892, 3.386, 18.071], [4.348, 6.39, 16.118], [9.168, 5.09, 20.967], [7.408, 7.54, 24.163], [9.083, 7.985, 19.622], [9.152, 3.58, 24.542], [8.768, 7.595, 17.64], [3.575, 6.893, 20.676], [0.403, 7.541, 24.164], [4.816, 1.96, 20.279], [9.153, 6.388, 24.592], [9.157, 10.202, 23.065], [9.156, 1.137, 24.593], [0.404, 6.068, 22.776], [3.956, 3.785, 19.951], [6.018, 8.823, 14.702], [4.046, 5.937, 18.966], [8.108, 4.205, 17.23], [2.156, 3.582, 24.543], [0.406, 2.287, 24.17], [1.837, 8.163, 14.959], [8.869, 6.07, 16.302], [9.182, 1.788, 15.097], [2.305, 2.859, 19.242], [7.539, 6.786, 13.037], [6.375, 6.184, 11.34], [8.499, 5.313, 14.311], [2.082, 2.352, 14.093], [4.721, 0.408, 18.21], [0.482, 9.9, 18.722], [0.604, 5.607, 16.367], [2.122, 3.655, 16.099], [6.623, 8.187, 17.557], [4.366, 3.049, 14.227], [7.73, 9.011, 13.384], [6.757, 10.123, 16.419], [4.598, 4.166, 16.035], [8.537, 3.274, 13.422], [0.61, 3.148, 12.763], [4.794, 0.725, 15.67], [0.583, 9.714, 16.34], [4.091, 7.874, 14.579], [5.458, 1.293, 13.651], [8.849, 9.588, 16.978], [9.775, 8.675, 14.41], [6.789, 4.468, 15.802], [7.482, 1.986, 17.083], [0.448, 4.013, 20.315], [4.008, 8.545, 19.436], [0.151, 6.159, 14.254]]}, "notes_on_the_results": {"known_limit": "Where our DFT code holds a lanthanide's 4f shell in the core, it uses pslibrary's PAW files with an added f projector. That projector was set by agreement with VASP, so a repeat in VASP isn't wholly independent. "}, "run_times": ["melt and quench of 2 cells with the learned potential PET-MAD, 64 runs (174 atoms): 2,765 to 5,926 s each on 4 vCPUs (AMD EPYC, Intel Xeon).", "r²SCAN relaxation in our DFT code, 128 runs (174 atoms): 174 to 1,104 s each on 16 vCPUs (AMD EPYC, Intel Xeon).", "HSE06 single point in our DFT code, 4 runs (174 atoms): 585 to 1,023 s each on 16 vCPUs (AMD EPYC, Intel Xeon)."]}